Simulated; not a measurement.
{"formula": "Al4Sb3As", "space_group": "P-43m", "property": "a dopant's or impurity's charge states, levels and formation energy", "of": {"defect": "Ge on Al's site"}, "series": ["Guests on Al's site in Al4Sb3As (P-43m)", "Ge on Al's site in different crystals"], "results": {"r²SCAN+rVV10": {"method": {"name": "r²SCAN+rVV10 supercell at one k-point, searched from several starting structures in PBEsol, corrected for its size, and set against HSE06's band edges, with the energies of the states that are stable or nearly so from a larger supercell of 96 atoms at four k-points", "program": "VASP 6.6.1 for the supercells and the alignment of the band edges, and our DFT code for the host's permittivities, gap in HSE06 and competing phases, with our own scripts for the search, the relaxations and the size correction", "known_error": "As it's run here, 16 levels of single donors were 0.12 eV from measured ones on average, or 39% of their mean depth. It gave no value for 4 more, which may be the harder ones. The tests of the method as it's run here weren't blind: the calculation, and our rules for which values count, were refined after results on those cases had been seen, though nothing was fitted to them. With earlier builds and no larger supercell, a blind test missed our pass mark on 20 donors, whose depths were 0.15 eV from measured ones on average (75% of the mean depth). Formation energies were checked only for 8 interstitial 3d metals in Si, and were 0.43 eV (16%) from measured ones on average, and mostly too low.", "formation_energies": "They are VASP's, all raised by 0.02 eV, which is our DFT code's difference from it on single points at a charge of +1, each with its own elements. That is because VASP's PAW files here are lighter."}, "values": {"host_band_gap_in_HSE06_eV": 1.42, "stable_charges": [1, 0], "further_charges_may_be_stable": true, "transition_levels": [{"charges": "+1/0", "above_valence_band_eV": null, "below_conduction_band_eV": null}], "formation_energy_with_fermi_level_at_valence_band_top_eV": {"+1": -0.08, "0": null, "-1": 2.55}, "formation_energy_with_fermi_level_in_mid_gap_eV": 0.63, "growth_for_these_energies": {"favours_the_defect": "most", "chemical_potentials_from_elements_at_0_K_eV": {"Ge": 0.0, "Al": -0.48}, "in_equilibrium_with": ["the phases into which the crystal would decompose, in its place", "elemental Ge", "elemental Sb", "solid AlSb from the Materials Project"]}, "unpaired_electrons": {"+1": 0, "0": 1}}, "bader_charges": {"method": "Bader's partition of r²SCAN+rVV10's density in our DFT code, on VASP's structures and spins, in units of e. They are usually much smaller than formal charges.", "by_the_cell's_charge": {"+1": {"guest": 0.17, "atom_that_it_replaces": 1.91, "nearest_neighbours": [{"element": "Sb", "count": 3, "mean_charge": -1.28, "in_the_perfect_crystal": -1.87}, {"element": "As", "count": 1, "mean_charge": -1.53, "in_the_perfect_crystal": -2.03}]}}}, "second_code": {"method": "Our DFT code repeated the stable states in r²SCAN+rVV10 as single points on VASP's structures and spins, with its own PAW files and its own energies of the elements. It then searched each for a lower electronic state, with the spin free and the atoms held. The structures, the band edges, any change in a larger supercell and any hydrogen-like estimate are taken from the first calculation, so those aren't checked. For a localised carrier only the closed shell at its structure was repeated, since its energy is taken from that.", "formation_energy_from_the_elements_in_mid_gap": {"VASP_eV": 1.09, "dft_eV": 1.11, "difference_as_percent": 1.8}, "search_by_charge": {"+1": "It found no state more than 0.05 eV lower."}}}, "HSE06": {"method": {"name": "HSE06 supercell at one k-point, with the atoms relaxed from where r²SCAN+rVV10 left them after a search in PBEsol, and corrected for its size, with r²SCAN+rVV10's changes of energy in a larger supercell of 96 atoms at four k-points", "program": "Our DFT code, after the semilocal runs in VASP 6.6.1, with our own scripts for the search, the relaxations and the size correction", "known_error": "As it's run here, 19 levels of single donors were 0.10 eV from measured ones on average, or 32% of their mean depth. It gave no value for 1 more, which may be the harder ones. The tests of the method as it's run here weren't blind: the calculation, and our rules for which values count, were refined after results on those cases had been seen, though nothing was fitted to them. With an earlier build of VASP, no larger supercell and the atoms held, a blind test missed our pass mark on 20 donors, whose depths were 0.13 eV from measured ones on average (59% of the mean depth)."}, "values": {"host_band_gap_eV": 1.42, "stable_charges": [1, 0, -1], "further_charges_may_be_stable": true, "transition_levels": [{"charges": "+1/0", "above_valence_band_eV": 1.2, "below_conduction_band_eV": 0.22}, {"charges": "0/-1", "above_valence_band_eV": 1.42, "below_conduction_band_eV": 0.01}]}}, "DD-RSH-CAM": {"method": {"name": "DD-RSH-CAM supercell at one k-point, with the atoms relaxed from where r²SCAN+rVV10 left them after a search in PBEsol, and corrected for its size, with r²SCAN+rVV10's changes of energy in a larger supercell of 96 atoms at four k-points", "program": "Our DFT code, after the semilocal runs in VASP 6.6.1, with our own scripts for the search, the relaxations and the size correction", "known_error": "As it's run here, 20 levels of single donors were 0.15 eV from measured ones on average, or 50% of their mean depth, and mostly too deep. The tests of the method as it's run here weren't blind: the calculation, and our rules for which values count, were refined after results on those cases had been seen, though nothing was fitted to them. With an earlier build of VASP, no larger supercell and the atoms held, a blind test missed our pass mark on 17 donors, whose depths were 0.19 eV from measured ones on average (79% of the mean depth)."}, "values": {"host_band_gap_eV": 1.47, "stable_charges": [1, 0, -1], "further_charges_may_be_stable": true, "transition_levels": [{"charges": "+1/0", "above_valence_band_eV": 1.25, "below_conduction_band_eV": 0.22}, {"charges": "0/-1", "above_valence_band_eV": 1.46, "below_conduction_band_eV": 0.01}], "capture_of_a_carrier": {"charge_before": 0, "captures": "hole", "zero_phonon_line_eV": 1.25, "relaxation_energy_eV": 0.15, "mean_phonon_energy_meV": 26, "huang_rhys_factor": 5.9, "classical_barrier_to_nonradiative_capture_eV": 1.98, "emission_peak_if_radiative_eV": 1.1, "emission_width_at_300_K_eV": 0.22}}}}, "formation_energy_from_the_elements_in_mid_gap": {"about": "The guest comes from its element at 0 K, and any atom that it replaces returns to its own, so no compound limits their chemical potentials. The Fermi level is in the middle of HSE06's gap, and each method has its own lowest charge there. The elements have r²SCAN's structures and magnetic orders in each method, but for weak moments and moves worth under 0.05 eV, and any change that r²SCAN found in a larger supercell is added in each. Unless it's noted otherwise, the r²SCAN and rev-vdW-DF2 values are VASP's, shifted by our DFT code's difference from it on single points in r²SCAN. The HSE06 value comes from the same code and supercells as its levels, with no dispersion forces. The rev-vdW-DF2 value comes from single points in VASP on r²SCAN's structures and spins, at each charge within 0.5 eV of the lowest in r²SCAN. HSE06's and rev-vdW-DF2's formation energies haven't been checked against measurements.", "r²SCAN+rVV10": {"program": "VASP, shifted towards our DFT code", "charge": 1, "energy_eV": 1.11}, "HSE06": {"program": "our DFT code", "charge": 1, "energy_eV": 1.18, "by_charge_with_fermi_level_at_valence_band_top_eV": {"+1": 0.47, "0": 1.67, "−1": 3.09}}, "rev-vdW-DF2": {"program": "VASP, shifted towards our DFT code", "charge": 1, "energy_eV": 1.0}, "agreement": {"on_the_sign": "they agree", "spread_eV": 0.18, "spread_as_percent_of_the_mean_size": 16}}, "explaining_quantities": {"about": "These are for the first supercell, and the charges that came out stable, except those whose energy is only an estimate. Each functional relaxes from the last one's structure, and stops once it's predicted to gain under 8 meV more (16 in r²SCAN, after its first step), so distances may be a few hundredths of an Å off its own minimum, or still the last one's. One k-point can split bonds that should be equal, by as much as 6% for a soft centre in a narrow gap, and so a splitting of that size doesn't show a real distortion. A guest's move off its site may be false too. Orbitals are Kohn–Sham ones at the supercell's one k-point, which misses the band edges, and count from that functional's own valence-band top with no correction for the cell's charge, so they aren't transition levels. The nearest atoms needn't all be bonded.", "host_band_edges_on_r²SCAN+rVV10's_structure_with_the_mean_potentials_aligned": {"r²SCAN+rVV10": {"valence_band_top_eV": 0.0, "conduction_band_bottom_eV": 1.13}, "HSE06": {"valence_band_top_eV": -0.26, "conduction_band_bottom_eV": 1.17}}, "host_static_permittivity_in_r²SCAN_principal_values": [11.3, 11.3, 11.3], "r²SCAN+rVV10": {"moments_and_shares": "within VASP's atomic spheres", "nearest_atoms_of_the_replaced_atom_Å": {"As": [2.51], "Sb": [2.65, 2.65, 2.65]}, "by_charge": {"+1": {"no_atom_moved_in_this_functional": true, "nearest_atoms_Å": {"As": [2.53], "Sb": [2.65, 2.65, 2.65]}, "guest_off_its_site_Å": 0.05, "largest_move_of_a_host_atom_Å": 0.05, "the_cell's_moment_μB": 0, "highest_filled_orbital": {"eV": -0.54, "percent_on_the_guest": 0}, "lowest_empty_orbital": {"eV": 1.13, "percent_on_the_guest": 26}}, "0": {"is_settled": false, "nearest_atoms_Å": {"As": [2.67], "Sb": [2.69, 2.69, 2.69]}, "guest_off_its_site_Å": 0.02, "largest_move_of_a_host_atom_Å": 0.16, "percent_of_the_trapped_carrier_on_the_guest": 27}}}, "HSE06": {"moments_and_shares": "Hirshfeld's and Voronoi's, in our DFT code", "nearest_atoms_of_the_replaced_atom_Å": {"As": [2.51], "Sb": [2.65, 2.65, 2.65]}, "by_charge": {"+1": {"no_atom_moved_in_this_functional": true, "nearest_atoms_Å": {"As": [2.53], "Sb": [2.65, 2.65, 2.65]}, "guest_off_its_site_Å": 0.05, "largest_move_of_a_host_atom_Å": 0.05, "the_cell's_moment_μB": 0, "highest_filled_orbital": {"eV": -0.58, "percent_on_the_guest": 0}, "lowest_empty_orbital": {"eV": 1.52, "percent_on_the_guest": 12}}, "0": {"no_atom_moved_in_this_functional": true, "nearest_atoms_Å": {"As": [2.62], "Sb": [2.69, 2.69, 2.69]}, "guest_off_its_site_Å": 0.02, "largest_move_of_a_host_atom_Å": 0.11, "the_cell's_moment_μB": 1, "moment_on_the_guest_μB": 0.13, "highest_filled_orbital": {"eV": 1.08, "percent_on_the_guest": 14}, "lowest_empty_orbital": {"eV": 1.57, "percent_on_the_guest": 12}}, "-1": {"nearest_atoms_Å": {"Sb": [2.73, 2.73, 2.73], "As": [2.75]}, "guest_off_its_site_Å": 0.09, "largest_move_of_a_host_atom_Å": 0.32, "the_cell's_moment_μB": 0, "highest_filled_orbital": {"eV": 1.08, "percent_on_the_guest": 13}, "lowest_empty_orbital": {"eV": 1.95, "percent_on_the_guest": 4}}}}, "DD-RSH-CAM": {"moments_and_shares": "Hirshfeld's and Voronoi's, in our DFT code", "nearest_atoms_of_the_replaced_atom_Å": {"As": [2.51], "Sb": [2.65, 2.65, 2.65]}, "by_charge": {"+1": {"no_atom_moved_in_this_functional": true, "nearest_atoms_Å": {"As": [2.53], "Sb": [2.65, 2.65, 2.65]}, "guest_off_its_site_Å": 0.05, "largest_move_of_a_host_atom_Å": 0.05, "the_cell's_moment_μB": 0, "highest_filled_orbital": {"eV": -0.58, "percent_on_the_guest": 0}, "lowest_empty_orbital": {"eV": 1.61, "percent_on_the_guest": 11}}, "0": {"no_atom_moved_in_this_functional": true, "nearest_atoms_Å": {"As": [2.62], "Sb": [2.69, 2.69, 2.69]}, "guest_off_its_site_Å": 0.02, "largest_move_of_a_host_atom_Å": 0.11, "the_cell's_moment_μB": 1, "moment_on_the_guest_μB": 0.13, "highest_filled_orbital": {"eV": 1.06, "percent_on_the_guest": 13}, "lowest_empty_orbital": {"eV": 1.66, "percent_on_the_guest": 11}}, "-1": {"no_atom_moved_in_this_functional": true, "nearest_atoms_Å": {"As": [2.72], "Sb": [2.72, 2.72, 2.72]}, "guest_off_its_site_Å": 0.1, "largest_move_of_a_host_atom_Å": 0.29, "the_cell's_moment_μB": 0, "highest_filled_orbital": {"eV": 1.08, "percent_on_the_guest": 13}, "lowest_empty_orbital": {"eV": 1.99, "percent_on_the_guest": 3}}}}}, "structure": {"host": {"relaxed_in": "r²SCAN+rVV10", "relaxed_by": "our DFT code", "cell": {"a": 6.035}, "sites": [["Al", "4e", 0.2401, 0.2401, 0.2401], ["Sb", "3c", 0, 0.5, 0.5], ["As", "1a", 0, 0, 0]], "starting_structure": "an ordered model of a disordered alloy, made by putting other elements into a structure from the Materials Project or the Crystallography Open Database and relaxing it with the learned potential PET-OMat"}, "defect_in_r²SCAN+rVV10": {"supercell_vectors_Å": [[-6.035, -6.035, 6.035], [-6.035, 6.035, 6.035], [-6.035, 0.0, -12.07]], "the_16_nearest_atoms_from_the_guest_by_charge_Å": {"+1": [["As", -1.46, -1.46, -1.46], ["Sb", 1.55, 1.53, -1.51], ["Sb", -1.51, 1.54, 1.55], ["Sb", 1.55, -1.51, 1.54], ["Al", -2.92, -2.92, -0.01], ["Al", -2.93, -0.01, -2.92], ["Al", -0.01, -2.93, -2.92], ["Al", -0.07, 3.1, -2.92], ["Al", -2.93, 3.1, -0.08], ["Al", -0.06, -2.93, 3.13], ["Al", -2.93, -0.08, 3.13], ["Al", 3.13, -0.08, -2.94], ["Al", 3.13, -2.94, -0.07], ["Al", 0.0, 3.1, 3.11], ["Al", 3.12, 3.1, 0.0], ["Al", 3.12, -0.01, 3.12]], "0, not settled": [["As", -1.53, -1.57, -1.54], ["Sb", 1.6, -1.46, 1.59], ["Sb", 1.61, 1.59, -1.45], ["Sb", -1.44, 1.6, 1.61], ["Al", -2.91, -0.05, -2.91], ["Al", -2.92, -2.95, -0.02], ["Al", -0.02, -2.95, -2.92], ["Al", 0.0, 3.12, -2.89], ["Al", -2.89, 3.12, -0.01], ["Al", -0.02, -2.89, 3.13], ["Al", -2.89, -0.02, 3.13], ["Al", 3.14, -0.03, -2.88], ["Al", 3.14, -2.9, -0.01], ["Al", 0.03, 3.15, 3.17], ["Al", 3.17, 3.15, 0.02], ["Al", 3.16, -0.01, 3.16]]}}}, "notes": {"on all the methods": ["Charges from +1 to −1 were calculated, in a supercell of 48 atoms whose images lie 10.5 Å apart. There, at one mean-value k-point, away from Γ, VASP relaxed 23 defect structures with PBEsol, and then, with r²SCAN+rVV10, the best at each charge that the defect held. A relaxation stops, often at its first step in the second functional, once it is predicted to gain under 4 meV more in the first or 8 meV in the second (16 after its first step), and that gain is counted. One that runs out of steps may have up to 50 meV left. The size correction (after Kumagai and Oba) uses a static permittivity of 11.3. Of the structures in PBEsol, 12 began from random distortions, at charges of +1, 0 and −1. Where PBEsol left other forms near the best there, the lowest few were relaxed in r²SCAN+rVV10 too. That stage found no clearly lower state that is counted.", "Only the nearest neighbours are listed, so longer bonds may be left out.", "Every value leaves out spin–orbit coupling, which in r²SCAN+rVV10 narrows the host's gap by 0.18 eV (16%).", "The host was relaxed with its symmetry kept. On a coarser k-mesh that both codes took, VASP's gap with the supercell's PAW files differs from our DFT code's in HSE06 by +0.018 eV (+1.3%), and in DD-RSH-CAM by +0.088 eV (+6.0%). The conduction-band bottom is set by our DFT code's gap, so depths below it from VASP's cells would change by as much against VASP's own.", "DD-RSH-CAM's share of exact exchange comes from the electronic permittivity in r²SCAN, and wasn't made self-consistent. Fitted to the screening in the random-phase approximation on r²SCAN's bands, its inverse range is 1.16 Å⁻¹.", "The search can still miss a lower structure. In 91 settled defects of a random sample, twelve further random starting structures at each charge that they held lowered the least energy at some Fermi level by over 0.1 eV in 11, in r²SCAN's first supercell. The median of those falls was 0.4 eV (17% of the gap), and the largest 1.9 eV. Counting unstable charges too, 27 of 424 states fell by over 0.1 eV. This record's values include no such further random structures.", "To scale any error here, 0.1 eV is 7% of this crystal's gap in HSE06. The tests and other runs of ours that the methods' notes cite mostly used earlier builds of the programs."], "on r²SCAN+rVV10": ["Aligned by the mean electrostatic potential, HSE06's valence-band top lies 0.26 eV below r²SCAN+rVV10's, and its conduction-band bottom 0.04 eV above r²SCAN+rVV10's, whose gap is 1.13 eV with the supercell's settings. Unless it is said below, a deep level stays put while those edges move, so its depth changes by that edge's shift.", "With r²SCAN+rVV10, VASP also relaxed the states that are stable or nearly so in a larger supercell, of 96 atoms whose images lie 14.8 Å apart, and corrected them likewise. That changed their energies by +0.01 eV at +1, −0.01 eV at 0, +0.02 eV at 0 with the electron trapped and 0.00 eV at −1. In that cell they and the perfect crystal were last relaxed with four k-points in place of one, which by itself changed their energies by up to 0.09 eV, except that a state with a trapped or a widely spread carrier kept one, and takes that change from a state without it. The results include those changes, while the structures and the relaxation that follows a capture are the first cell's. Any other charge takes the change of the nearest one that was repeated without a trapped carrier. Counting from the valence-band top, the first cell alone gave (+1/0) at 1.06 eV. Not all of that is settled.", "It isn't known whether the defect can turn negative.", "At a charge of +1, it has 1 As at 2.53 Å and 3 Sb at 2.65 Å, where Al had 1 As at 2.51 Å and 3 Sb at 2.65 Å. At a charge of 0 the defect has the localised electron. 27% of its orbital is on one Ge, with 19% on one As and 26% in all on three Sb nearby. The Ge's bond to As, of 2.53 Å, lengthens by 0.15 Å, and its 3 bonds to Sb, of 2.65 Å, lengthen by 0.03 Å.", "These energies put the crystal 26 meV per atom above its competing phases of other formulas, which is within the functional's error, so it is taken as level with them, which narrows the chemical potentials' range or fixes them.", "The following capture's numbers are only for information, and aren't settled, since the energy of one of its two charges isn't. At a charge of 0 the defect can capture a hole from the valence-band top, which frees 1.07 eV. The atoms then move, by 2.7 amu^½ Å in mass-weighted distance, and give 0.20 eV to phonons, so the emission peaks at 0.86 eV. Of that relaxation, 0.03 eV is the correction for the cell's size, mostly for the ions' polarisation beyond it. The motion and its forces are only those within the cell. By the forces that set off that motion, the phonons' mean energy is 24 meV, and so the Huang–Rhys factor is 8.2. That makes the band 0.16 eV wide at half its height in the cold, and 0.25 eV at 300 K. The two states' parabolas cross 0.93 eV up, which is the classical barrier to capture without light. Any error in HSE06's gap passes into these energies.", "At a charge of 0 the electron is loosely trapped. In our tests such ones came out up to 1.1 eV deeper than in HSE06, so that charge's energy and levels aren't settled.", "These numbers aren't settled, and are only for information. With the Fermi level at the valence-band top, the formation energy came out at 0.98 eV at a charge of 0. A localised carrier's energy is from an orbital of the distorted cell without it, and moves with its band edge from r²SCAN to HSE06. Counted from the valence-band top, the runs put the level (+1/0) at 1.07 eV.", "With the Fermi level less than 0.08 eV above the valence-band top its energy is below zero, so it would form until it had pushed the Fermi level back.", "The chemical potentials rest on energies at 0 K in r²SCAN+rVV10, by our DFT code, of the elements, the host and any competing phases, each relaxed within its symmetry and searched for lower magnetic states in small cells. Those phases were picked from lists of known and predicted crystals by earlier calculations and learned potentials' estimates, so one may have been missed. Unmeasured cells that seem to be only the host with a little of the guest weren't counted."], "on HSE06": ["Our DFT code then relaxed the perfect cell and four of the defect's structures in HSE06, on the same lattice but without dispersion forces. The perfect cell's atoms moved by up to 0.01 Å, which gained 0.00 eV, and the defect's structures were given the same moves beforehand. The valence-band top and the gap of 1.42 eV are HSE06's by our DFT code for the crystal's own cell, whose atoms were relaxed likewise, but on a k-mesh and with its symmetry kept. That hardly changed the gap.", "At each structure's end our DFT code searched for a lower electronic state, with the net spin free. The atoms were held in that search, so it can miss a state that is lower only once they have moved. For the states that count it found none more than 0.03 eV lower.", "With r²SCAN+rVV10, VASP also relaxed the states that are stable or nearly so in a larger supercell, of 96 atoms whose images lie 14.8 Å apart, and corrected them likewise. That changed their energies by +0.01 eV at +1, +0.02 eV at 0 and 0.00 eV at −1. In that cell they and the perfect crystal were last relaxed with four k-points in place of one, which by itself changed their energies by up to 0.09 eV, except that a state with a trapped or a widely spread carrier kept one, and takes that change from a state without it. HSE06 wasn't run in that cell, and its energies at those charges are given the same changes. Any other charge takes the change of the nearest one that was repeated without a trapped carrier. Where its own electron is spread and not trapped, that state takes the change of the one without it.", "As the Fermi level rises through the gap, the defect's charge goes from +1 to 0, then −1. (+1/0) lies 1.20 eV above the valence-band top and 0.22 eV below the conduction-band bottom. (0/−1) lies 1.42 eV above the valence-band top and 0.01 eV below the conduction-band bottom.", "Counting from the valence-band top, the study from r²SCAN+rVV10's energies, in the same gap, has (+1/0) at 1.07 eV. That study's energy at a charge of 0 isn't plain r²SCAN's, whose self-interaction tends to spread a carrier. The trapped electron's energy is taken from its orbital, as calculated in the same structure without that carrier. Not all of that study's levels are settled.", "At a charge of +1, it has 1 As at 2.53 Å and 3 Sb at 2.65 Å, where Al had 1 As at 2.52 Å and 3 Sb at 2.65 Å. At a charge of 0, with one unpaired electron and 56% of the atoms' spin on one As, one Ge and three Sb, it has 1 As at 2.62 Å and 3 Sb at 2.69 Å, where Al had 1 As at 2.52 Å and 3 Sb at 2.65 Å. At a charge of −1, it has 3 Sb at 2.73 Å and 1 As at 2.75 Å, where Al had 1 As at 2.52 Å and 3 Sb at 2.65 Å.", "The defect's own relaxation in HSE06 gained 0.00 eV at +1, 0.00 eV at 0 and 0.01 eV at −1. With self-interaction taken out, the study in r²SCAN traps an electron 0.36 eV from the conduction-band bottom, at a charge of 0. Methods can differ by half an eV or more on such a carrier, even on one structure.", "At a charge of 0 the defect can capture a hole from the valence-band top, which frees 1.20 eV. Of that relaxation, 0.03 eV is the correction for the cell's size, mostly for the ions' polarisation beyond it. The motion and its forces are only those within the cell. By the forces that set off that motion, the phonons' mean energy is 26 meV, and so the Huang–Rhys factor is 6.1. That makes the band 0.15 eV wide at half its height in the cold, and 0.22 eV at 300 K. The two states' parabolas cross 1.8 eV up, which is the classical barrier to capture without light. Any error in HSE06's gap passes into these energies. Stiff modes rule the phonons' mean energy, so the Huang–Rhys factor is a lower bound. This hybrid's light, as it's calculated here, wasn't checked against measurement. This capture's relaxation rests on one k-point in the first supercell, and has no usable check on more. ", "No starting structure put a second electron into the first one's distortion, so a state with two may lie lower than any here, which would deepen its level or add one.", "The charge 0 is stable by only 0.11 eV, which is within this method's error, so it may not be stable at all. The level (0/−1) lies so near the conduction-band bottom that the charge −1 may not be stable."], "on DD-RSH-CAM": ["Our DFT code then relaxed the perfect cell and four of the defect's structures in DD-RSH-CAM, on the same lattice but without dispersion forces. The perfect cell's atoms hardly moved. The valence-band top and the gap of 1.47 eV are DD-RSH-CAM's by our DFT code for the crystal's own cell, whose atoms were relaxed likewise, but on a k-mesh and with its symmetry kept. That hardly changed the gap. DD-RSH-CAM's share of exact exchange falls from 100% at short range to 10% at long range, which is the inverse of the crystal's electronic permittivity, and is half way between at 0.4 Å.", "At each structure's end our DFT code searched for a lower electronic state, with the net spin free. The atoms were held in that search, so it can miss a state that is lower only once they have moved. For the states that count it found none more than 0.03 eV lower.", "With r²SCAN+rVV10, VASP also relaxed the states that are stable or nearly so in a larger supercell, of 96 atoms whose images lie 14.8 Å apart, and corrected them likewise. That changed their energies by +0.01 eV at +1, +0.02 eV at 0 and 0.00 eV at −1. In that cell they and the perfect crystal were last relaxed with four k-points in place of one, which by itself changed their energies by up to 0.09 eV, except that a state with a trapped or a widely spread carrier kept one, and takes that change from a state without it. DD-RSH-CAM wasn't run in that cell, and its energies at those charges are given the same changes. Any other charge takes the change of the nearest one that was repeated without a trapped carrier. Where its own electron is spread and not trapped, that state takes the change of the one without it.", "As the Fermi level rises through the gap, the defect's charge goes from +1 to 0, then −1. (+1/0) lies 1.25 eV above the valence-band top and 0.22 eV below the conduction-band bottom. (0/−1) lies 1.46 eV above the valence-band top and 0.01 eV below the conduction-band bottom.", "Counting from the valence-band top, the study from r²SCAN+rVV10's energies, in HSE06's gap of 1.4 eV, has (+1/0) at 1.07 eV. That puts (+1/0) 0.36 eV below HSE06's conduction-band bottom. That study's energy at a charge of 0 isn't plain r²SCAN's, whose self-interaction tends to spread a carrier. The trapped electron's energy is taken from its orbital, as calculated in the same structure without that carrier. Not all of that study's levels are settled.", "At a charge of +1, it has 1 As at 2.53 Å and 3 Sb at 2.65 Å, where Al had 1 As at 2.51 Å and 3 Sb at 2.65 Å. At a charge of 0, with one unpaired electron and 55% of the atoms' spin on one As, one Ge and three Sb, it has 1 As at 2.62 Å and 3 Sb at 2.69 Å, where Al had 1 As at 2.51 Å and 3 Sb at 2.65 Å. At a charge of −1, it has 3 Sb at 2.72 Å and 1 As at 2.72 Å, where Al had 1 As at 2.51 Å and 3 Sb at 2.65 Å.", "The defect's own relaxation in DD-RSH-CAM gained 0.00 eV at +1, 0.00 eV at 0 and 0.00 eV at −1. With self-interaction taken out, the study in r²SCAN traps an electron 0.36 eV from the conduction-band bottom, at a charge of 0. Methods can differ by half an eV or more on such a carrier, even on one structure.", "At a charge of 0 the defect can capture a hole from the valence-band top, which frees 1.25 eV. The atoms then move, by 2.3 amu^½ Å in mass-weighted distance, and give 0.15 eV to phonons, so the emission peaks at 1.10 eV. Of that relaxation, 0.03 eV is the correction for the cell's size, mostly for the ions' polarisation beyond it. The motion and its forces are only those within the cell. By the forces that set off that motion, the phonons' mean energy is 26 meV, and so the Huang–Rhys factor is 5.9. That makes the band 0.15 eV wide at half its height in the cold, and 0.22 eV at 300 K. The two states' parabolas cross 2.0 eV up, which is the classical barrier to capture without light. Any error in DD-RSH-CAM's gap passes into these energies. Stiff modes rule the phonons' mean energy, so the Huang–Rhys factor is a lower bound. This hybrid's light, as it's calculated here, wasn't checked against measurement. This capture's relaxation rests on one k-point in the first supercell, and has no usable check on more. ", "No starting structure put a second electron into the first one's distortion, so a state with two may lie lower than any here, which would deepen its level or add one.", "The charge 0 is stable by only 0.10 eV, which is within this method's error, so it may not be stable at all. The level (0/−1) lies so near the conduction-band bottom that the charge −1 may not be stable."]}, "run_times": ["HSE06 single point, with a search for lower states, in our DFT code, 2 runs (48 atoms): 87 to 181 s each on 8 vCPUs (AMD EPYC, Intel Xeon).", "HSE06 relaxation, with a search for lower states, in our DFT code (48 atoms): 15 s on one H200.", "HSE06 band edges of the host in our DFT code (8 atoms): 7 s on 16 vCPUs (AMD EPYC).", "HSE06 relaxation of the host's own cell in our DFT code (8 atoms): 12 s on 8 vCPUs (Intel Xeon).", "HSE06 band edges of the host in our DFT code (8 atoms): 7 s on 8 vCPUs (AMD EPYC).", "HSE06 relaxation, with a search for lower states, in our DFT code, 4 runs (48 atoms): 139 to 1,903 s each on 8 vCPUs (AMD EPYC, Intel Xeon).", "DD-RSH-CAM single point, with a search for lower states, in our DFT code, 2 runs (48 atoms): 90 to 124 s each on 8 vCPUs (AMD EPYC).", "DD-RSH-CAM relaxation, with a search for lower states, in our DFT code, 5 runs (48 atoms): 78 to 1,949 s each on 8 vCPUs (AMD EPYC, Intel Xeon).", "DD-RSH-CAM band edges of the host in our DFT code (8 atoms): 8 s on 16 vCPUs (AMD EPYC).", "DD-RSH-CAM relaxation of the host's own cell in our DFT code (8 atoms): 22 s on 8 vCPUs (Intel Xeon).", "DD-RSH-CAM band edges of the host in our DFT code (8 atoms): 44 s on 8 vCPUs (Intel Xeon).", "HSE06 single point of a reference in our DFT code, 2 runs (1 to 2 atoms): 11 to 16 s each on 8 vCPUs (AMD EPYC).", "r²SCAN+rVV10 single point, with a search for lower states, in our DFT code, 3 runs (48 atoms): 34 to 94 s each on 8 vCPUs (AMD EPYC, Intel Xeon).", "r²SCAN+rVV10 single point of a reference in our DFT code, 2 runs (1 to 2 atoms): 4 to 8 s each on 8 vCPUs (AMD EPYC, Intel Xeon)."]}